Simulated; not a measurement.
{"formula": "PdGa", "space_group": "P2_13", "property": "the elastic constants, and the bulk, shear and Young's moduli, in HSE06+D3", "method": {"name": "small strains in HSE06, starting from the crystal as relaxed in HSE06+D3", "program": "dft", "run_in": "HSE06+D3", "as_run": ["The DFT code strained the relaxed crystal in HSE06+D3. Its stresses are corrected for a coarse k-mesh by runs of r²SCAN+rVV10. r²SCAN has next to no gap there, so that correction is rough."], "in_general": "The crystal is relaxed in HSE06, with D3 dispersion if its ground state is in HSE06+D3 or has layers, chains or molecules, and strained slightly along each independent direction, in its magnetic order. Each cell's atoms are relaxed on a coarse k-mesh, and r²SCAN's change of stress on a fine one corrects for that, except in magnetic, correlated or nearly gapless insulators. The moduli are Hill's means at 0 K. The DFT code relaxes the crystal and each strained cell's atoms, and gives the stresses. Our own scripts combine them and fit the constants."}, "caution": "Some of these results are doubtful; see the notes after them.", "values": {"bulk_modulus_in_HSE06+D3_in_GPa": 173, "shear_modulus_in_HSE06+D3_in_GPa": 69, "Young's_modulus_in_HSE06+D3_in_GPa": 182}, "structure": {"cell": {"a": 4.829}, "sites": [["Pd", "4a", 0.3567, 0.3567, 0.3567], ["Ga", "4a", 0.6567, 0.6567, 0.6567]], "relaxed_in": "HSE06+D3", "starting_structure": "a measured one from the Crystallography Open Database"}, "notes_on_the_results": {"notes": ["The DFT code strained the relaxed crystal in HSE06+D3. Its stresses are corrected for a coarse k-mesh by runs of r²SCAN+rVV10. r²SCAN has next to no gap there, so that correction is rough.", "Elastic constants in GPa (atoms relaxed under strains of about 2%): C₁₁ = 276, C₁₂ = 122, C₄₄ = 63.9.", "A polycrystal, by Hill's mean: bulk modulus 173 GPa, shear modulus 68.8 GPa, Young's modulus 182 GPa, Poisson's ratio 0.32.", "With 128 k-points on the coarse mesh in place of 125, the bulk and shear moduli are 174 and 71.1 GPa, and single strains' stiffnesses move by up to 5%.", "Held at the hybrid's lattice and not its own, and with its atoms relaxed, r²SCAN+rVV10 gives a bulk modulus of 189 GPa and a shear modulus of 66.9 GPa."], "on_the_method": {"caveats": ["With 128 k-points on the coarse mesh in place of 125, the bulk and shear moduli are 174 and 71.1 GPa, and single strains' stiffnesses move by up to 5%."]}}, "run_times": {"this_calculation": ["r²SCAN+rVV10 relaxation in a fixed cell for the elastic constants, 3 runs (8 atoms, 14×14×14 k-mesh): from 35 s (3 steps) to 2.8 min (4 steps) on 16 vCPUs (AMD EPYC), summing to 6.0 min.", "HSE06+D3 relaxation in a fixed cell for the elastic constants, 2 runs (8 atoms, 5×5×5 k-mesh): 2.4 min (3 steps) and 3.9 min (4 steps) on 16 vCPUs (AMD EPYC).", "r²SCAN+rVV10 single point for the elastic constants, 4 runs (8 atoms): from 11 s (128 k-points) to 15 s (5×5×5 k-mesh) on 4 vCPUs (AMD EPYC), summing to 52 s.", "r²SCAN+rVV10 single point for the elastic constants, 2 runs (8 atoms, 14×14×14 k-mesh): 35 to 55 s each on 16 vCPUs (AMD EPYC).", "HSE06+D3 single point for the elastic constants, 2 runs (8 atoms, 128 k-points): 44 to 85 s each on 16 vCPUs (AMD EPYC).", "Together these used 4.3 vCPU-hours."]}}